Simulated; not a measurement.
{"formula": "Lu2CdSe4", "space_group": "Fd-3m", "property": "spin–orbit splittings at the band edges", "method": {"name": "r²SCAN with spin–orbit coupling", "program": "dft", "known_error": "In our tests on 11 semiconductors with no atom heavier than tellurium, r²SCAN's split-off energies were typically 5% under the measured ones (in Carrier and Wei, arXiv:cond-mat/0403409), while its gaps are usually too narrow, and its spin splittings have had only one test against measurement (Sakano et al., arXiv:1205.3005)."}, "notes": ["The bands, and so the gap, were made self-consistent with spin–orbit coupling, with no atom moved.", "The crystal has an inversion, which with time reversal keeps every level twofold, so no band's spins are split."], "caution": "The crystal's structure or ground state is in some doubt; see the notes after the results.", "values": {"r²SCAN_gap_without_the_coupling_eV": 1.08, "r²SCAN_gap_with_the_coupling_eV": 0.93, "valence_top_at": "Γ", "conduction_bottom_at": "Γ", "valence_split_off_energy_eV": 0.43, "valence_spin_splitting_meV": 0, "valence_spin_splitting_coefficient_α_eV_Å": 0, "conduction_spin_splitting_meV": 0, "conduction_spin_splitting_coefficient_α_eV_Å": 0}, "structure": {"origin_choice": 2, "cell": {"a": 11.498}, "sites": [["Lu", "16c", 0, 0, 0], ["Cd", "8b", 0.375, 0.375, 0.375], ["Se", "32e", 0.2426, 0.2426, 0.2426]], "relaxed_in": "r²SCAN+rVV10", "starting_structure": "a calculated one from the Materials Project"}, "ground_state": {"method": "r²SCAN+rVV10", "program": "dft", "energy_above_hull_meV_per_atom": 0, "magnetic_order": "none"}, "notes_on_the_results": {"notes": ["Without the coupling, the valence edge at Γ is a threefold level. With it, the edge there is fourfold, counting spins, and a twofold level lies 433 meV lower, which is the split-off energy.", "Without the coupling, the conduction edge isn't a threefold level that lies clear of the other bands, so it gets no split-off energy.", "The remaining notes are on the crystal's structure and ground state.", "At its size, the gap in r²SCAN+rVV10 is typically 20 to 40% too narrow, by our tests, and can be under half the real one."]}, "run_times": {"this_property": ["r²SCAN single point, 2 runs (14 atoms): 9 s (3×3×3 k-mesh) and 14 s (5×5×5 k-mesh) on 4 vCPUs (AMD EPYC).", "r²SCAN single point with band energies, 2 runs (14 atoms, 3×3×3 k-mesh): 10 s (bands at 2 k-points) and 17 s (bands at 22 k-points) on 4 vCPUs (AMD EPYC).", "r²SCAN+SOC single point with band energies (14 atoms, 3×3×3 k-mesh, with a search for the band edges over many further k-points): 13 s on 16 vCPUs (AMD EPYC).", "Together these used 6.8 vCPU-minutes."]}}